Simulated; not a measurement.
{"formula": "Ba6AuN", "space_group": "P-31m", "property": "orbital make-up of the electronic states", "method": {"name": "r²SCAN+rVV10, with Löwdin's projections of the states", "program": "our DFT code", "known_error": "In our tests on 61 crystals, our DFT code and VASP agreed within 0.05 eV on a centre and 1 point on a share nine times in ten, but another choice of orbitals often changes a share by 10 to 60% of itself, and typically moves a centre by 0.1 eV, or by 0.3 for an early metal's d and 0.7 for a metal's p."}, "notes": ["Our DFT code projects the states on free atoms' orbitals, made orthogonal by Löwdin's method, and our own script averages over energy, so counts and shares are approximate.", "A shell's centre is the mean energy of the middle 80% of its filled states, over all its element's atoms, and its marks are the means around their 10% and 90% points. Its count includes its share of the bonds, so a formally empty shell has one too.", "What a shell has below the lowest energy that is counted, as in the 2s bands of N, O and F, is left out, so its count can be short.", "Energies are from the Fermi level, and states are counted down to −12 eV, or −17 for Ba 5p. A shell may have gaps between its marks, so its centre is a mean and needn't be a level. Weight in a distant band can pull a mark far out, and the centre too.", "Densities of states are of both spins, and are converged to about 5%, except beside narrow peaks and in dips. Those at the Fermi level are averaged over about 0.1 eV, so beside a steep edge they take in its tail.", "The rest of the states lies in shells that aren't named, such as most elements' outer s, or in no orbital, as between the atoms. Most metals' empty p shells aren't projected on, so their neighbours' counts and shares take in part of that weight.", "The empty d shell of Ba is projected on for the shares, and not for the counts.", "The d shell of Ba is wide enough to take in part of the neighbours' states, so its weight at the Fermi level can be too high.", "These states are calculated without spin–orbit coupling, which would split Au 5d and Ba 5p.", "The remaining notes are on the crystal's structure and ground state.", "r²SCAN+rVV10 can give a metal moments that are too large, or that the real one lacks, and can choose the wrong order."], "values": {"filled_shells": {"Ba 5p": {"electrons_per_atom": 6.0, "centre_eV": -14.42, "lower_mark_eV": -14.8, "upper_mark_eV": -14.1}, "Au 5d": {"electrons_per_atom": 9.8, "centre_eV": -5.11, "lower_mark_eV": -5.3, "upper_mark_eV": -4.9}, "N 2p": {"electrons_per_atom": 4.8, "centre_eV": -2.12, "lower_mark_eV": -2.2, "upper_mark_eV": -1.5}}, "states_at_the_fermi_level_per_eV_per_atom": 1.04, "mean_states_per_eV_per_atom_in_ranges_from_the_fermi_level": {"−1.5 to 0 eV": 0.64, "−0.3 to 0 eV": 0.69, "0 to 0.3 eV": 1.18, "0 to 1.5 eV": 1.28}, "shares_at_the_fermi_level_percent": {"Ba 5d": 75, "N 2p": 4, "Au 5d": 1, "the rest": 21}, "states_at_the_fermi_level_per_eV_per_atom_of_its_element": {"Ba 5d": 1.03, "Au 5d": 0.049, "N 2p": 0.29}}, "structure": {"cell": {"a": 7.754, "c": 7.679}, "sites": [["Ba", "6k", 0.2921, 0, 0.2881], ["Au", "1a", 0, 0, 0], ["N", "1b", 0, 0, 0.5]], "relaxed_in": "r²SCAN+rVV10", "starting_structure": "a calculated one from the Alexandria database"}, "ground_state": {"method": "r²SCAN+rVV10", "program": "our DFT code", "energy_above_hull_meV_per_atom": 81, "magnetic_order": "ferromagnetic", "kind_of_order_is_decided_in_this_method": false}, "notes_on_the_results": {"notes": ["Within 1.5 eV of the Fermi level the density of states, per eV and atom and averaged over about 0.1 eV, is highest (1.67) at +1.20 eV. Within 1.5 eV of the Fermi level it is lowest (0.31) at the lower end of that range."]}, "run_times": {"this_property": ["Our DFT code, r²SCAN+rVV10 single point with density of states, 4 runs (8 atoms, 900-point k-mesh for the density of states, spin-polarised): from 50 s (448 k-points) to 4.0 min (180 k-points) on 16 vCPUs, summing to 9.4 min.", "Of these, the runs added for the analysis of the shells (methods run: r²SCAN+rVV10) used 1.9 vCPU-hours.", "Of these, the runs added for the analysis of the Fermi level (methods run: r²SCAN+rVV10) used 37 vCPU-minutes.", "A calculation may also rest on runs that weren't added for it."]}}